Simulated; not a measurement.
{"formula": "K2Zn3F8", "space_group": "C2/m", "property": "relaxed structure and formation energy", "method": {"name": "r²SCAN", "program": "dft", "known_error": "On oxides and halides in our tests, it missed measured formation enthalpies by 0.07 eV per atom and volumes by 1% on average. Its competing phases and elements may have used any of our builds. Put on one zero, their energies agreed within 0.13 meV per atom in nine of ten, but about one magnetic run in fifty ended in another state."}, "notes": ["A learned potential took the relaxation's first steps, and DFT finished it. No distortion of lower symmetry was looked for, except any that an order of spins or orbitals brings, so the crystal may be unstable against one.", "The hull is built from a list of measured and predicted phases of these elements, in the same method. Most of those were relaxed by a learned potential and then loosely by DFT, which in a few left the potential's cell as it was.", "A label such as Zn1 counts that element's sites, in the structure's order.", "The formation energy is relative to bcc K, hcp Zn and F₂ molecules.", "Our list of phases has no other structure of this formula, so none was compared.", "The gap of a halide in r²SCAN is typically 25 to 35% too narrow, by our tests."], "values": {"formation_energy_eV_per_atom": -2.732, "energy_above_hull_meV_per_atom": 47, "cohesive_energy_eV_per_atom": 3.74, "band_gap_eV": 4.96, "gap_is_direct": false, "least_direct_gap_eV": 5.17, "density_g_per_cm3": 3.59, "volume_Å3_per_atom": 15.16, "magnetic_order": "none", "dimensions_of_bonding": 3, "is_polar": false, "nearest_neighbours_Å": {"Zn–F": 2.0, "K–F": 2.56}, "neighbours": {"K": "6 F (3 at 2.56, 1 at 2.64 and 2 at 2.74 Å) [distorted KF₆ trigonal prism]", "Zn1": "6 F (4 at 2.01 and 2 at 2.08 Å) [ZnF₆ octahedron, angles 81 to 99°]", "Zn2": "6 F (2 at 2.00, 2 at 2.01 and 2 at 2.15 Å) [ZnF₆ octahedron, angles 80 to 100°]", "F1": "3 Zn (1 at 2.08 and 2 at 2.15 Å) and 1 K at 2.64 Å", "F2": "2 Zn at 2.01 Å (98° apart) and 1 K at 2.56 Å", "F3": "2 Zn at 2.00 and 2.01 Å (103° apart) and 2 K at 2.56 and 2.74 Å"}, "shortest_distances_of_other_pairs_Å": {"Zn–Zn": 3.03, "K–Zn": 3.66, "K–K": 3.79}, "lowest_mixture_of_other_formulas": [{"formula": "KZnF3", "space_group": "Pm-3m", "share_of_atoms": 0.769, "formation_energy_eV_per_atom": -2.836, "structure_is_from": "the Materials Project"}, {"formula": "ZnF2", "space_group": "P4_2/mnm", "share_of_atoms": 0.231, "formation_energy_eV_per_atom": -2.591, "structure_is_from": "the Materials Project"}], "energy_above_that_mixture_meV_per_atom": 47}, "structure": {"cell": {"a": 12.369, "b": 6.318, "c": 5.343, "beta": 109.2}, "sites": [["K", "4i", 0.2749, 0, 0.8311], ["Zn", "2a", 0, 0, 0], ["Zn", "4h", 0, 0.2599, 0.5], ["F", "4i", 0.0911, 0, 0.403], ["F", "4i", 0.3981, 0, 0.5291], ["F", "8j", 0.0919, 0.218, 0.8822]], "relaxed_in": "r²SCAN", "before_relaxation": {"source": "a calculated one from the Alexandria database", "space_group": "C2/m", "cell": {"a": 12.518, "b": 6.456, "c": 5.461, "beta": 109.49}, "sites": [["K", "4i", 0.277, 0, 0.8303], ["Zn", "2a", 0, 0, 0], ["Zn", "4h", 0, 0.2598, 0.5], ["F", "4i", 0.0918, 0, 0.4038], ["F", "4i", 0.3976, 0, 0.5275], ["F", "8j", 0.0922, 0.2169, 0.8824]]}}, "notes_on_the_results": {"notes": ["Through its 6 F, each Zn shares edges with 4 Zn. That count leaves out K.", "The relaxed crystal is itself among the listed phases, one from Alexandria.", "No moments survive from a start with parallel spins.", "The band gap is indirect, from the zone-boundary point k = (0, 0, 0.5) to Γ. The least direct gap lies at Γ. Here k is in the reciprocal axes of the conventional cell."]}, "run_times": {"relaxation_and_ground_state": ["The learned potential PET-MAD, first guess at the structure, which DFT may not use (13 atoms): 11 s on 4 vCPUs (AMD EPYC).", "r²SCAN single point, 2 runs (13 atoms): 8 s (48 k-points, spin-polarised) and 39 s (192 k-points) on 4 vCPUs (AMD EPYC).", "r²SCAN relaxation (13 atoms, 48 k-points, 5 steps): 14 s on 4 vCPUs (Intel Xeon 6975P-C).", "r²SCAN single point with band energies, 2 runs (13 atoms, 48 k-points): 7 s (bands at 10 k-points) and 29 s (bands at 108 k-points) on 4 vCPUs.", "Together these used 7.2 vCPU-minutes."]}}